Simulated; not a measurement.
{"formula": "Cd3TeS2", "space_group": "Fdd2", "property": "point defect", "of": {"defect": "S on Te's site"}, "method": {"name": "r²SCAN+rVV10 supercell at one k-point, searched from several starting structures in PBEsol, corrected for its size, and set against HSE06's band edges", "program": "VASP 6.6.1, with our DFT code for the band edges and the permittivity, and pydefect 0.10.1 for the correction"}, "notes": ["Charges from +2 to −2 were calculated, in a supercell of 72 atoms whose images lie 12.1 Å apart. There, at one mean-value k-point, away from Γ, VASP relaxed 17 defect structures with PBEsol, and then, with r²SCAN+rVV10, the best at each charge that the defect held. A relaxation stops, often at its first step in the second functional, once it is predicted to gain under 4 meV more in the first or 8 meV in the second, and that gain is counted. One that runs out of steps may have up to 50 meV left. The size correction (after Kumagai and Oba) uses a static permittivity of 9.8 to 9.9 by axis.", "An electron that might trap itself beside it wasn't sought. Only the nearest neighbours are listed, so longer bonds may be left out.", "The remaining notes are on the crystal's structure and ground state.", "Without spin–orbit coupling, a narrow gap in r²SCAN+rVV10 of a compound of Sb, Te, Hg or Tl can be too wide as well as too narrow."], "caution": "Some of these results are doubtful; see the notes after them.", "structure": {"cell": {"a": 8.579, "b": 25.74, "c": 12.114}, "sites": [["Cd", "16b", 0.0005, 0.2406, 0], ["Cd", "16b", 0.0184, 0.4186, 0.5164], ["Cd", "16b", 0.0182, 0.0783, 0.511], ["Te", "16b", 0.0017, 0.3295, 0.1331], ["S", "8a", 0, 0, 0.1355], ["S", "8a", 0, 0, 0.6361], ["S", "16b", 0.0006, 0.164, 0.1334]], "relaxed_in": "r²SCAN+rVV10", "starting_structure": "a calculated one from the Alexandria database"}, "values": {"host_band_gap_eV": 1.67, "stable_charges": [0], "transition_levels": [], "formation_energy_with_fermi_level_at_valence_band_top_eV": {"0": -0.04}, "formation_energy_with_fermi_level_in_mid_gap_eV": -0.04, "growth_for_these_energies": {"favours_the_defect": "most", "chemical_potentials_from_elements_at_0_K_eV": {"S": -0.54, "Te": 0.0}, "in_equilibrium_with": ["the phases into which the crystal would decompose, in its place", "solid CdS from the Materials Project", "solid CdTe from the Materials Project"]}}, "ground_state": {"method": "r²SCAN+rVV10", "program": "our DFT code", "energy_above_hull_meV_per_atom": 23, "magnetic_order": "none"}, "notes_on_the_results": {"notes": ["Aligned by the mean electrostatic potential, HSE06's valence-band top lies 0.28 eV below r²SCAN+rVV10's, and its conduction-band bottom 0.23 eV above r²SCAN+rVV10's, whose gap is 1.17 eV with the supercell's settings. These values leave out spin–orbit coupling, which narrows the ground state's gap by 0.10 eV. Unless it is said below, a deep level stays put while those edges move, so its depth changes by that edge's shift.", "The defect is neutral at every Fermi level, with no level in the gap.", "At a charge of 0, it has 4 Cd at 2.57 Å, where Te had 4 Cd at 2.80 Å.", "These energies put the crystal 23 meV per atom above its competing phases of other formulas, which is within the functional's error, so it is taken as level with them, which narrows the chemical potentials' range or fixes them.", "With the Fermi level at the valence-band top, the formation energy is 1.32 eV at a charge of +2. By these runs that charge is never stable, and in a larger cell the defect may not keep it.", "When neutral it costs about nothing, so it mixes freely with the host."], "on_the_method": {"known_error": "This sort of defect wasn't checked systematically, but donors' levels deeper than 0.1 eV were 0.4 eV from measured ones on average, and anion vacancies' 0.6 eV; formation energies were 0.5 eV off for Schottky and Frenkel pairs, nearly all in halides, and a like calculation of neutral oxygen vacancies was 0.8 eV off."}}, "run_times": {"this_property": ["Our DFT code, r²SCAN single point (24 atoms, 15 k-points): 34 s on 4 vCPUs (AMD EPYC).", "Our DFT code, r²SCAN single point (24 atoms, 75 k-points): 25 s on 16 vCPUs (AMD EPYC).", "Our DFT code, r²SCAN single point with band energies (24 atoms, 15 k-points, bands at 33 k-points): 31 s on 16 vCPUs (AMD EPYC).", "Our DFT code, r²SCAN single point with band energies (24 atoms, 15 k-points, bands at 4 k-points): 37 s on 4 vCPUs (AMD EPYC).", "Our DFT code, HSE06 single point (24 atoms, 32 k-points): 5.4 min on 32 vCPUs (AMD EPYC).", "Our DFT code, r²SCAN single point with band energies (24 atoms, 32 k-points, bands at 4 k-points): 42 s on 4 vCPUs (AMD EPYC).", "Our DFT code, r²SCAN DFPT Γ-point phonons, permittivity and Born charges with their ground state (24 atoms, 48 k-points, further k-points of its own for the field's response): 7.0 min on 16 vCPUs (AMD EPYC).", "pydefect, finite-size charge corrections, 14 runs: 2 s each on 4 vCPUs (Intel Xeon), summing to 28 s.", "Its runs, timed or not, include those on the perfect crystal, and any on an element, but not those behind its hull of competing phases."]}}